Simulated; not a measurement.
{"formula": "Al4Sb3As", "space_group": "P-43m", "property": "a dopant's or impurity's charge states, levels and formation energy", "of": {"defect": "Gd on Al's site"}, "series": ["Guests on Al's site in Al4Sb3As (P-43m)", "Gd on Al's site in different crystals"], "results": {"r²SCAN+rVV10": {"method": {"name": "r²SCAN+rVV10 supercell at one k-point, searched from several starting structures in PBEsol, corrected for its size, and set against HSE06's band edges, with the energies of the states that are stable or nearly so from a larger supercell of 96 atoms at four k-points, with the 4f electrons of Gd held in the core, as many as Gd³⁺ has", "program": "VASP 6.6.1 for the supercells and the alignment of the band edges, and our DFT code for the host's permittivities, gap in HSE06 and competing phases, with our own scripts for the search, the relaxations and the size correction", "known_error": "As it's run here, against 16 measured levels of s and p elements on a site (12 in Si or Ge), this method was 0.09 eV off on average, or 7% of the gap (34% at worst), where guessing mid-gap is 31% off. That passed our mark. It gave no value for 2 more. The tests of the method as it's run here weren't blind: the calculation, and our rules for which values count, were refined after results on those cases had been seen, though nothing was fitted to them. Any level at which the 4f shell of Gd gains or loses an electron is missing, and so is any charge that needs one. Formation energies were checked only for 8 interstitial 3d metals in Si, and were 0.43 eV (16%) from measured ones on average, and mostly too low.", "formation_energies": "They are VASP's, all raised by 0.01 eV, which is our DFT code's difference from it on single points at a charge of 0, each with its own elements. That is because VASP's PAW files here are lighter."}, "values": {"host_band_gap_in_HSE06_eV": 1.42, "stable_charges": [0], "transition_levels": [], "formation_energy_with_fermi_level_at_valence_band_top_eV": {"+2": 3.01, "+1": 2.38, "0": 2.16, "-1": 4.09}, "formation_energy_with_fermi_level_in_mid_gap_eV": 2.16, "growth_for_these_energies": {"favours_the_defect": "most", "chemical_potentials_from_elements_at_0_K_eV": {"Gd": -2.43, "Al": 0.0}, "in_equilibrium_with": ["the phases into which the crystal would decompose, in its place", "solid AlAs from the Materials Project", "solid GdAs from the Materials Project"]}}, "bader_charges": {"method": "Bader's partition of r²SCAN+rVV10's density in our DFT code, on VASP's structures and spins, in units of e. They are usually much smaller than formal charges.", "by_the_cell's_charge": {"0": {"guest": 1.6, "atom_that_it_replaces": 1.91, "nearest_neighbours": [{"element": "Sb", "count": 3, "mean_charge": -1.8, "in_the_perfect_crystal": -1.87}, {"element": "As", "count": 1, "mean_charge": -2.0, "in_the_perfect_crystal": -2.03}]}}}, "second_code": {"method": "Our DFT code repeated the stable states in r²SCAN+rVV10 as single points on VASP's structures and spins, with its own PAW files and its own energies of the elements. It then searched each for a lower electronic state, with the spin free and the atoms held. The structures, the band edges, any change in a larger supercell and any hydrogen-like estimate are taken from the first calculation, so those aren't checked.", "formation_energy_from_the_elements_in_mid_gap": {"VASP_eV": -0.28, "dft_eV": -0.27, "difference_as_percent": 3.9}, "search_by_charge": {"0": "It found no state more than 0.05 eV lower."}}}, "HSE06": {"method": {"name": "HSE06 supercell at one k-point, with the atoms relaxed from where r²SCAN+rVV10 left them after a search in PBEsol, and corrected for its size, with r²SCAN+rVV10's changes of energy in a larger supercell of 96 atoms at four k-points, with the 4f electrons of Gd held in the core, as many as Gd³⁺ has", "program": "Our DFT code, after the semilocal runs in VASP 6.6.1, with our own scripts for the search, the relaxations and the size correction", "known_error": "As it's run here, against 18 measured levels of s and p elements on a site (13 in Si or Ge), this method was 0.08 eV off on average, or 9% of the gap (36% at worst), and mostly too high, where guessing mid-gap is 32% off. That passed our mark. The tests of the method as it's run here weren't blind: the calculation, and our rules for which values count, were refined after results on those cases had been seen, though nothing was fitted to them. Any level at which the 4f shell of Gd gains or loses an electron is missing, and so is any charge that needs one."}, "values": {"host_band_gap_eV": 1.42, "stable_charges": [0], "transition_levels": []}}, "DD-RSH-CAM": {"method": {"name": "DD-RSH-CAM supercell at one k-point, with the atoms relaxed from where r²SCAN+rVV10 left them after a search in PBEsol, and corrected for its size, with r²SCAN+rVV10's changes of energy in a larger supercell of 96 atoms at four k-points, with the 4f electrons of Gd held in the core, as many as Gd³⁺ has", "program": "Our DFT code, after the semilocal runs in VASP 6.6.1, with our own scripts for the search, the relaxations and the size correction", "known_error": "As it's run here, against 16 measured levels of s and p elements on a site (13 in Si or Ge), this method was 0.10 eV off on average, or 10% of the gap (42% at worst), and mostly too high, where guessing mid-gap is 31% off. That passed our mark. It gave no value for 2 more. The tests of the method as it's run here weren't blind: the calculation, and our rules for which values count, were refined after results on those cases had been seen, though nothing was fitted to them. Any level at which the 4f shell of Gd gains or loses an electron is missing, and so is any charge that needs one."}, "values": {"host_band_gap_eV": 1.47, "stable_charges": [0], "transition_levels": []}}}, "agreement": "The functionals r²SCAN+rVV10, HSE06 and DD-RSH-CAM agree that this defect stays neutral, with no donor or acceptor level. These results aren't independent: the hybrids start from r²SCAN+rVV10's structures and spins, or from each other's, and try no other charge, and r²SCAN+rVV10 takes HSE06's band edges.", "formation_energy_from_the_elements_in_mid_gap": {"about": "The guest comes from its element at 0 K, and any atom that it replaces returns to its own, so no compound limits their chemical potentials. The Fermi level is in the middle of HSE06's gap, and each method has its own lowest charge there. The elements have r²SCAN's structures and magnetic orders in each method, but for weak moments and moves worth under 0.05 eV, and any change that r²SCAN found in a larger supercell is added in each. Unless it's noted otherwise, the r²SCAN and rev-vdW-DF2 values are VASP's, shifted by our DFT code's difference from it on single points in r²SCAN. The HSE06 value comes from the same code and supercells as its levels, with no dispersion forces. The rev-vdW-DF2 value comes from single points in VASP on r²SCAN's structures and spins, at each charge within 0.5 eV of the lowest in r²SCAN. HSE06's and rev-vdW-DF2's formation energies haven't been checked against measurements. The 4f electrons of Gd are held in the core, in the metal too, which may move all these values alike by some tenths of an eV.", "r²SCAN+rVV10": {"program": "VASP, shifted towards our DFT code", "charge": 0, "energy_eV": -0.27}, "HSE06": {"program": "our DFT code", "charge": 0, "energy_eV": -0.19, "by_charge_with_fermi_level_at_valence_band_top_eV": {"0": -0.19}}, "rev-vdW-DF2": {"program": "VASP, shifted towards our DFT code", "charge": 0, "energy_eV": 0.14}, "agreement": {"on_the_sign": "they disagree", "spread_eV": 0.41, "spread_as_percent_of_the_mean_size": 205}}, "explaining_quantities": {"about": "These are for the first supercell, and the charges that came out stable, except those whose energy is only an estimate. Each functional relaxes from the last one's structure, and stops once it's predicted to gain under 8 meV more (16 in r²SCAN, after its first step), so distances may be a few hundredths of an Å off its own minimum, or still the last one's. One k-point can split bonds that should be equal, by as much as 6% for a soft centre in a narrow gap, and so a splitting of that size doesn't show a real distortion. A guest's move off its site may be false too. Orbitals are Kohn–Sham ones at the supercell's one k-point, which misses the band edges, and count from that functional's own valence-band top with no correction for the cell's charge, so they aren't transition levels. The nearest atoms needn't all be bonded.", "host_band_edges_on_r²SCAN+rVV10's_structure_with_the_mean_potentials_aligned": {"r²SCAN+rVV10": {"valence_band_top_eV": 0.0, "conduction_band_bottom_eV": 1.13}, "HSE06": {"valence_band_top_eV": -0.26, "conduction_band_bottom_eV": 1.17}}, "host_static_permittivity_in_r²SCAN_principal_values": [11.3, 11.3, 11.3], "r²SCAN+rVV10": {"moments_and_shares": "within VASP's atomic spheres", "nearest_atoms_of_the_replaced_atom_Å": {"As": [2.51], "Sb": [2.65, 2.65, 2.65]}, "by_charge": {"0": {"no_atom_moved_in_this_functional": true, "nearest_atoms_Å": {"As": [2.76], "Sb": [2.92, 2.93, 2.94]}, "guest_off_its_site_Å": 0.25, "largest_move_of_a_host_atom_Å": 0.49, "the_cell's_moment_μB": 0, "highest_filled_orbital": {"eV": -0.41, "percent_on_the_guest": 13}, "lowest_empty_orbital": {"eV": 1.58, "percent_on_the_guest": 23}}}}, "HSE06": {"moments_and_shares": "Hirshfeld's and Voronoi's, in our DFT code", "nearest_atoms_of_the_replaced_atom_Å": {"As": [2.51], "Sb": [2.65, 2.65, 2.65]}, "by_charge": {"0": {"nearest_atoms_Å": {"As": [2.78], "Sb": [2.96, 2.97, 2.97]}, "guest_off_its_site_Å": 0.24, "largest_move_of_a_host_atom_Å": 0.5, "the_cell's_moment_μB": 0, "highest_filled_orbital": {"eV": -0.45, "percent_on_the_guest": 5}, "lowest_empty_orbital": {"eV": 1.92, "percent_on_the_guest": 8}}}}, "DD-RSH-CAM": {"moments_and_shares": "Hirshfeld's and Voronoi's, in our DFT code", "nearest_atoms_of_the_replaced_atom_Å": {"As": [2.51], "Sb": [2.65, 2.65, 2.65]}, "by_charge": {"0": {"nearest_atoms_Å": {"As": [2.79], "Sb": [2.94, 2.95, 2.96]}, "guest_off_its_site_Å": 0.23, "largest_move_of_a_host_atom_Å": 0.5, "the_cell's_moment_μB": 0, "highest_filled_orbital": {"eV": -0.45, "percent_on_the_guest": 5}, "lowest_empty_orbital": {"eV": 1.97, "percent_on_the_guest": 8}}}}}, "structure": {"host": {"relaxed_in": "r²SCAN+rVV10", "relaxed_by": "our DFT code", "cell": {"a": 6.035}, "sites": [["Al", "4e", 0.2401, 0.2401, 0.2401], ["Sb", "3c", 0, 0.5, 0.5], ["As", "1a", 0, 0, 0]], "starting_structure": "an ordered model of a disordered alloy, made by putting other elements into a structure from the Materials Project or the Crystallography Open Database and relaxing it with the learned potential PET-OMat"}, "defect_in_r²SCAN+rVV10": {"supercell_vectors_Å": [[-6.035, -6.035, 6.035], [-6.035, 6.035, 6.035], [-6.035, 0.0, -12.07]], "the_16_nearest_atoms_from_the_guest_by_charge_Å": {"0": [["As", -1.64, -1.54, -1.6], ["Sb", 1.82, -1.34, 1.86], ["Sb", 1.77, 1.91, -1.35], ["Sb", -1.35, 1.9, 1.79], ["Al", 0.07, -2.8, -2.86], ["Al", -2.9, -2.8, 0.1], ["Al", -2.88, 0.18, -2.86], ["Al", 3.27, -2.72, 0.14], ["Al", 3.26, 0.23, -2.75], ["Al", 0.09, -2.73, 3.29], ["Al", -2.81, 0.24, 3.25], ["Al", 0.11, 3.37, -2.78], ["Al", -2.8, 3.36, 0.15], ["Al", 3.3, 0.22, 3.34], ["Al", 3.3, 3.42, 0.13], ["Sb", 1.65, -4.26, -1.31]]}}}, "notes": {"on all the methods": ["Charges from +2 to −4 were calculated, in a supercell of 48 atoms whose images lie 10.5 Å apart. There, at one mean-value k-point, away from Γ, VASP relaxed 62 defect structures with PBEsol, and then, with r²SCAN+rVV10, the best at each charge that the defect held. A relaxation stops, often at its first step in the second functional, once it is predicted to gain under 4 meV more in the first or 8 meV in the second (16 after its first step), and that gain is counted. One that runs out of steps may have up to 50 meV left. The size correction (after Kumagai and Oba) uses a static permittivity of 11.3. Of the structures in PBEsol, 16 began from random distortions, at charges of +1 and 0, and one of these came to no usable end. Where PBEsol left other forms near the best there, the lowest few were relaxed in r²SCAN+rVV10 too. Last, five in PBEsol began from the best structure of a nearby charge, which led to a lower state at a charge of −1. That stage, with its finds carried to nearby charges, lowered the first supercell's own state by 0.14 eV at +1 and 0.16 eV at −1.", "The 4f electrons of Gd are held in the core, so any band edge, level or trapping that they would bring is left out.", "An electron that might trap itself beside it wasn't sought.", "Only the nearest neighbours are listed, so longer bonds may be left out.", "Every value leaves out spin–orbit coupling, which in r²SCAN+rVV10 narrows the host's gap by 0.18 eV (16%).", "The host was relaxed with its symmetry kept. On a coarser k-mesh that both codes took, VASP's gap with the supercell's PAW files differs from our DFT code's in HSE06 by +0.018 eV (+1.3%), and in DD-RSH-CAM by +0.088 eV (+6.0%). The conduction-band bottom is set by our DFT code's gap, so depths below it from VASP's cells would change by as much against VASP's own.", "DD-RSH-CAM's share of exact exchange comes from the electronic permittivity in r²SCAN, and wasn't made self-consistent. Fitted to the screening in the random-phase approximation on r²SCAN's bands, its inverse range is 1.16 Å⁻¹.", "The search can still miss a lower structure. In 91 settled defects of a random sample, twelve further random starting structures at each charge that they held lowered the least energy at some Fermi level by over 0.1 eV in 11, in r²SCAN's first supercell. The median of those falls was 0.4 eV (17% of the gap), and the largest 1.9 eV. Counting unstable charges too, 27 of 424 states fell by over 0.1 eV. This record's values include no such further random structures.", "At a charge of +1 and −1, the search's last stage replaced its earlier state, for a gain of under 0.5 eV. That earlier state could still be the lower in a larger supercell or a hybrid.", "To scale any error here, 0.1 eV is 7% of this crystal's gap in HSE06. The tests and other runs of ours that the methods' notes cite mostly used earlier builds of the programs."], "on r²SCAN+rVV10": ["Aligned by the mean electrostatic potential, HSE06's valence-band top lies 0.26 eV below r²SCAN+rVV10's, and its conduction-band bottom 0.04 eV above r²SCAN+rVV10's, whose gap is 1.13 eV with the supercell's settings. Unless it is said below, a deep level stays put while those edges move, so its depth changes by that edge's shift.", "With r²SCAN+rVV10, VASP also relaxed the states that are stable or nearly so in a larger supercell, of 96 atoms whose images lie 14.8 Å apart, and corrected them likewise. That changed their energies by −0.02 eV at 0. In that cell they and the perfect crystal were last relaxed with four k-points in place of one, which by itself changed their energies by up to 0.05 eV. One more state was run in that cell, but at a charge of +1, a carrier that was held in the first cell didn't stay localised there by our test, which can be too strict, so its energy is less sure. The results include those changes, while the structures are the first cell's. Any other charge takes the change of the nearest one that was repeated. Counting from the valence-band top, the first cell alone gave no level in the gap.", "The defect is neutral at every Fermi level, with no level in the gap. No positive state was found to be stable in the gap (though the crossing (+1/0) lies only 0.22 eV inside the valence band).", "At a charge of 0, it has 1 As at 2.76 Å and 3 Sb at 2.93 Å, where Al had 1 As at 2.51 Å and 3 Sb at 2.65 Å.", "These energies put the crystal 26 meV per atom above its competing phases of other formulas, which is within the functional's error, so it is taken as level with them, which narrows the chemical potentials' range or fixes them.", "With the Fermi level at the valence-band top, the formation energy is 6.22 eV at a charge of −2, 8.56 eV at −3 and 11.06 eV at −4. By these runs those charges are never stable, and in a larger cell the defect may not keep them.", "At a charge of +2 and −1, where it isn't stable, the last carriers may be the band's own, which only so small a cell holds near the defect.", "The chemical potentials rest on energies at 0 K in r²SCAN+rVV10, by our DFT code, of the elements, the host and any competing phases, each relaxed within its symmetry and searched for lower magnetic states in small cells. Those phases were picked from lists of known and predicted crystals by earlier calculations and learned potentials' estimates, so one may have been missed. Unmeasured cells that seem to be only the host with a little of the guest weren't counted.", "The formation energy depends only on the difference between the two chemical potentials, and other pairs may give the same.", "In our DFT code's runs too the 4f electrons of Gd were held in the core, which can put a potential that is counted from the metal some tenths of an eV off."], "on HSE06": ["Our DFT code then relaxed the perfect cell and seven of the defect's structures in HSE06, on the same lattice but without dispersion forces. The perfect cell's atoms moved by up to 0.01 Å, which gained 0.00 eV, and the defect's structures were given the same moves beforehand. The valence-band top and the gap of 1.42 eV are HSE06's by our DFT code for the crystal's own cell, whose atoms were relaxed likewise, but on a k-mesh and with its symmetry kept. That hardly changed the gap.", "At each structure's end our DFT code searched for a lower electronic state, with the net spin free. The atoms were held in that search, so it can miss a state that is lower only once they have moved. For the states that count it found none more than 0.03 eV lower.", "With r²SCAN+rVV10, VASP also relaxed the states that are stable or nearly so in a larger supercell, of 96 atoms whose images lie 14.8 Å apart, and corrected them likewise. That changed their energies by −0.02 eV at 0. In that cell they and the perfect crystal were last relaxed with four k-points in place of one, which by itself changed their energies by up to 0.05 eV. One more state was run in that cell, but at a charge of +1, a carrier that was held in the first cell didn't stay localised there by our test, which can be too strict, so its energy is less sure. HSE06 wasn't run in that cell, and its energies at those charges are given the same changes. Any other charge takes the change of the nearest one that was repeated.", "The defect is neutral at every Fermi level, with no level found in the gap. No positive state was found to be stable in the gap (though the crossing (+1/0) lies only 0.31 eV inside the valence band). No negative state was found to be stable in the gap (though the crossing (0/−1) lies only 0.47 eV inside the conduction band).", "Counting from the valence-band top, the study from r²SCAN+rVV10's energies, in the same gap, has no level in the gap.", "At a charge of 0, it has 1 As at 2.78 Å and 3 Sb at 2.97 Å, where Al had 1 As at 2.52 Å and 3 Sb at 2.65 Å.", "At a charge of +2 it can rearrange, but the best such structure that was found misses being stable by 0.66 eV where it comes nearest: it has 1 As at 2.75 Å and 3 Sb at 3.01 to 3.06 Å, where Al had 1 As at 2.52 Å and 3 Sb at 2.65 Å, and lies 0.8 Å off the site, and one Sb atom has moved 0.8 Å away from the defect's site.", "The defect's own relaxation in HSE06 gained 0.02 eV at +2, 0.16 eV at +1, 0.01 eV at 0, 0.00 eV at −1, 0.01 eV at −2, 0.01 eV at −3 and 0.01 eV at −4."], "on DD-RSH-CAM": ["Our DFT code then relaxed the perfect cell and seven of the defect's structures in DD-RSH-CAM, on the same lattice but without dispersion forces. The perfect cell's atoms hardly moved. The valence-band top and the gap of 1.47 eV are DD-RSH-CAM's by our DFT code for the crystal's own cell, whose atoms were relaxed likewise, but on a k-mesh and with its symmetry kept. That hardly changed the gap. DD-RSH-CAM's share of exact exchange falls from 100% at short range to 10% at long range, which is the inverse of the crystal's electronic permittivity, and is half way between at 0.4 Å.", "At each structure's end our DFT code searched for a lower electronic state, with the net spin free. The atoms were held in that search, so it can miss a state that is lower only once they have moved. For the states that count it found none more than 0.03 eV lower.", "With r²SCAN+rVV10, VASP also relaxed the states that are stable or nearly so in a larger supercell, of 96 atoms whose images lie 14.8 Å apart, and corrected them likewise. That changed their energies by −0.02 eV at 0. In that cell they and the perfect crystal were last relaxed with four k-points in place of one, which by itself changed their energies by up to 0.05 eV. One more state was run in that cell, but at a charge of +1, a carrier that was held in the first cell didn't stay localised there by our test, which can be too strict, so its energy is less sure. DD-RSH-CAM wasn't run in that cell, and its energies at those charges are given the same changes. Any other charge takes the change of the nearest one that was repeated.", "The defect is neutral at every Fermi level, with no level found in the gap. No positive state was found to be stable in the gap (though the crossing (+1/0) lies only 0.22 eV inside the valence band). No negative state was found to be stable in the gap (though the crossing (0/−1) lies only 0.39 eV inside the conduction band).", "Counting from the valence-band top, the study from r²SCAN+rVV10's energies, in HSE06's gap of 1.4 eV, has no level in the gap.", "At a charge of 0, it has 1 As at 2.79 Å and 3 Sb at 2.95 Å, where Al had 1 As at 2.51 Å and 3 Sb at 2.65 Å.", "At a charge of +2 it can rearrange, but the best such structure that was found misses being stable by 0.48 eV where it comes nearest: it has 1 As at 2.76 Å and 3 Sb at 3.03 to 3.07 Å, where Al had 1 As at 2.51 Å and 3 Sb at 2.65 Å, and lies 0.8 Å off the site, and one Sb atom has moved 0.8 Å away from the defect's site.", "The defect's own relaxation in DD-RSH-CAM gained 0.01 eV at +2, 0.14 eV at +1, 0.01 eV at 0, 0.00 eV at −1, 0.01 eV at −2, 0.01 eV at −3 and 0.01 eV at −4."]}, "run_times": ["HSE06 single point, with a search for lower states, in our DFT code (48 atoms): 414 s on 8 vCPUs (Intel Xeon).", "HSE06 relaxation, with a search for lower states, in our DFT code, 9 runs (48 atoms): 107 to 1,757 s each on 8 vCPUs (AMD EPYC, Intel Xeon).", "HSE06 band edges of the host in our DFT code, 2 runs (8 atoms): 12 to 50 s each on 16 vCPUs (AMD EPYC, Intel Xeon).", "HSE06 relaxation of the host's own cell in our DFT code (8 atoms): 12 s on 8 vCPUs (Intel Xeon).", "DD-RSH-CAM single point, with a search for lower states, in our DFT code (48 atoms): 237 s on 8 vCPUs (AMD EPYC).", "DD-RSH-CAM relaxation, with a search for lower states, in our DFT code, 9 runs (48 atoms): 247 to 2,634 s each on 8 vCPUs (AMD EPYC, Intel Xeon).", "DD-RSH-CAM band edges of the host in our DFT code, 2 runs (8 atoms): 119 to 133 s each on 16 vCPUs (Intel Xeon).", "DD-RSH-CAM relaxation of the host's own cell in our DFT code (8 atoms): 22 s on 8 vCPUs (Intel Xeon).", "HSE06 single point of a reference in our DFT code, 2 runs (1 to 2 atoms): 11 to 19 s each on 8 vCPUs (AMD EPYC).", "r²SCAN+rVV10 single point, with a search for lower states, in our DFT code, 2 runs (48 atoms): 54 to 71 s each on 8 vCPUs (AMD EPYC, Intel Xeon).", "r²SCAN+rVV10 single point of a reference in our DFT code, 2 runs (1 to 2 atoms): 3 to 6 s each on 8 vCPUs (AMD EPYC)."]}